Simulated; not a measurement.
{"subject": "Segregation of Sn to the coincidence interface of Rh(111) with O-terminated α-quartz SiO2(0001)", "series": ["Guests at the coincidence interface of Rh(111) with O-terminated α-quartz SiO2(0001), in which the guest changes", "Sn at the interfaces of Rh (fcc), in which the other material or the faces that meet changes"], "method": "Plane-wave PAW r²SCAN, at a cutoff of 540 eV, with no spin–orbit coupling, zero-point energy or entropy. The periodic cell has 160 sites and one guest for every 0.81 nm² of the interface, 9.7 Å from its images. Its size is fixed, and its second interface, whose atoms are held, is 14.8 Å away across the Rh. The learned potential PET-MAD proposed forms at the interface from 41 starts. r²SCAN relaxed 6 of those forms, mostly the likeliest to be lowest. The perfect crystal, in a cell of 108 sites, was searched likewise. The starts had the guest both on sites and in holes, and an atom that it replaces goes to the perfect crystal. A guest beside a vacancy wasn't tried, and a large one may lie lower there. Nor was it tried on the sites of the SiO2 or inside that, where it may lie lower. Relaxations ran to 0.015 eV/Å, looser than the program's default, on 6 k-points with a Gaussian smearing of 0.25 eV. Each energy is a single point on 28 k-points, at a smearing of 0.15 eV, with a search for lower electronic states, extrapolated to no smearing. In those the program solves a few k-points and interpolates to the rest, which isn't its default, and the search's trials take a coarser mesh. The other cells' meshes are about as dense. The other methods are such single points on r²SCAN's lowest structures, scaled to their own volume of Rh: PBEsol (510 eV, lengths × 0.9943) and RPBE (510 eV, lengths × 1.0142). Neighbours are an element's atoms up to 1.25 times as far as its nearest. A segregation energy is a form's energy less that of the guest's lowest form in the perfect crystal, so a negative one means that the interface binds it. Whether the guest would dissolve or precipitate isn't tested.", "known_errors": "In our tests on 6 cases at interfaces, twice the area moved the lowest segregation energy by 0.04 eV on average (8% of the mean size, and at most 0.11 eV), and the change in the work of separation by 0.07 eV on average (8% of the mean size, and at most 0.18 eV). Harder searches on other potentials found a form over 0.05 eV lower, in the bulk or at the interface, in none of 20 random cases, and on the faces in 4 of 20. None of those tests had a compound wire or SiO2. ", "lab_check": "Too few measurements could be compared to pass or fail our segregation energies at interfaces. Against the only one, a loosely measured enthalpy at Al's interface with Al₂O₃, r²SCAN bound the guest too weakly, by 57% of the measured size.", "clean_interface": {"method": "r²SCAN", "surface_cells_of_wire_and_partner": [13, 4], "angle_between_their_shortest_lattice_vectors_deg": 13.9, "wire_strain_percent": 0, "partner_principal_strains_percent": [-1.5, -1.5], "wire_thickness_A": 14.8, "partner_thickness_A": 11.1, "wire_atoms_in_a_full_layer": 13, "wire_atoms_added_at_the_interface": 1, "wires_outer_layers": [{"atoms": 1, "spacing_from_the_partners_first_layer_A": -0.61}, {"atoms": 13, "spacing_from_the_partners_first_layer_A": 1.71}], "pairs_across_the_interface": {"Rh-O": {"shortest_A": 1.97, "within_2.5_A": {"pairs_per_nm2": 20.9, "mean_A": 2.13}}, "Rh-Si": {"shortest_A": 2.73, "within_3.04_A": {"pairs_per_nm2": 3.7, "mean_A": 2.9}}}, "parted_face": "The faces keep the interface's own arrangement or number of atoms, so they aren't both perfect.", "work_of_adhesion_against_a_perfect_face_J_m2": 3.69, "work_of_parting_one_layer_within_the_wire_J_m2": 4.72, "bonds_that_the_partners_bare_face_formed_A": {"O-O": [1.61, 1.61, 1.61, 1.61]}, "found_by": "learned potentials' searches over translations and the number of the wire's atoms, with the lowest forms relaxed in r²SCAN. The orientation and termination were chosen, and the interface was kept sharp."}, "in_the_perfect_crystal": [{"form": "in place of Rh", "r²SCAN": {"site_without_the_guest": {"neighbours": "12 Rh at a mean 2.69 Å", "Voronoi_volume_A3": 13.7}, "guest_to_neighbours_A": {"Rh": [2.73, 2.73, 2.73, 2.73, 2.73, 2.73, 2.73, 2.73, 2.73, 2.73, 2.73, 2.73]}, "guest_Voronoi_volume_A3": 14.4, "largest_move_of_the_host_A": 0.04, "guest_Bader_charge_e": 0.91}}], "at_the_interface": [{"form": "in place of Rh, 0.9 Å from the plane", "such_places_per_nm2": 1.23, "r²SCAN": {"site_without_the_guest": {"neighbours": "1 O at a mean 2.26 Å and 9 Rh at a mean 2.68 Å", "Voronoi_volume_A3": 13.5}, "guest_off_that_site_A": 0.38, "guest_to_neighbours_A": {"O": [2.18], "Rh": [2.66, 2.68, 2.69, 2.72, 2.75, 2.84, 2.99, 3.03, 3.08, 3.32]}, "guest_Voronoi_volume_A3": 15.0, "largest_move_of_the_host_A": 0.81, "guest_Bader_charge_e": 1.17, "segregation_energy_eV": -0.92}}, {"form": "in place of Rh, 0.9 Å from the plane", "such_places_per_nm2": 1.23, "r²SCAN": {"site_without_the_guest": {"neighbours": "1 O at a mean 2.01 Å and 9 Rh at a mean 2.67 Å", "Voronoi_volume_A3": 13.8}, "guest_off_that_site_A": 0.34, "guest_to_neighbours_A": {"O": [2.0], "Rh": [2.67, 2.69, 2.74, 2.76, 2.76, 2.8, 2.91, 2.94, 2.97]}, "guest_Voronoi_volume_A3": 14.7, "largest_move_of_the_host_A": 1.0, "guest_Bader_charge_e": 1.22, "segregation_energy_eV": -0.91}}, {"form": "in place of Rh, 0.9 Å from the plane (the roomiest site)", "such_places_per_nm2": 1.23, "r²SCAN": {"site_without_the_guest": {"neighbours": "1 O at a mean 2.27 Å and 9 Rh at a mean 2.69 Å", "Voronoi_volume_A3": 14.9}, "guest_to_neighbours_A": {"Rh": [2.69, 2.69, 2.73, 2.73, 2.74, 2.76, 2.76, 2.76, 2.78], "O": [3.01, 3.25, 3.31, 3.38, 3.7], "Si": [3.43, 4.26]}, "guest_Voronoi_volume_A3": 16.8, "largest_move_of_the_host_A": 1.0, "guest_Bader_charge_e": 0.86, "segregation_energy_eV": -0.85}}, {"form": "in place of Rh, 0.7 Å from the plane (the tightest site)", "such_places_per_nm2": 1.23, "r²SCAN": {"site_without_the_guest": {"neighbours": "2 O at a mean 2.09 Å and 9 Rh at a mean 2.76 Å", "Voronoi_volume_A3": 13.0}, "guest_off_that_site_A": 0.36, "guest_to_neighbours_A": {"O": [2.05, 2.12], "Rh": [2.74, 2.75, 2.77, 2.77, 2.8, 2.91, 3.1, 3.13, 3.14]}, "guest_Voronoi_volume_A3": 14.2, "largest_move_of_the_host_A": 0.69, "guest_Bader_charge_e": 1.4, "segregation_energy_eV": -0.83}}, {"form": "in place of Rh, 0.9 Å from the plane", "such_places_per_nm2": 1.23, "r²SCAN": {"site_without_the_guest": {"neighbours": "1 O at a mean 2.00 Å and 9 Rh at a mean 2.68 Å", "Voronoi_volume_A3": 13.0}, "guest_to_neighbours_A": {"O": [2.02], "Rh": [2.65, 2.7, 2.72, 2.75, 2.8, 2.81, 2.87, 2.9, 2.93]}, "guest_Voronoi_volume_A3": 14.5, "largest_move_of_the_host_A": 0.28, "guest_Bader_charge_e": 1.21, "segregation_energy_eV": -0.82}}, {"form": "in place of Rh, 0.9 Å from the plane", "such_places_per_nm2": 1.23, "r²SCAN": {"site_without_the_guest": {"neighbours": "1 O at a mean 2.20 Å and 9 Rh at a mean 2.69 Å", "Voronoi_volume_A3": 14.3}, "guest_to_neighbours_A": {"O": [2.16], "Rh": [2.68, 2.7, 2.73, 2.74, 2.77, 2.83, 2.86, 2.89, 2.95]}, "guest_Voronoi_volume_A3": 15.1, "largest_move_of_the_host_A": 0.15, "guest_Bader_charge_e": 1.16, "segregation_energy_eV": -0.62}}], "lowest_form": {"segregation_energy_eV": {"r²SCAN": -0.92, "PBEsol": -0.96, "RPBE": -0.89}, "agreement": "The methods agree on the sign. In r²SCAN, PBEsol and RPBE the interface binds the guest. They span 0.07 eV, or 7% of the largest."}, "cohesion": {"method": "The cell is parted between its two materials by 13 Å of vacuum, with a dipole correction, and relaxed. The change in the work of separation is the guest's energy on the faces less that in its lowest form at the interface (Rice and Wang's measure), so a positive one strengthens it and a negative one embrittles it. This is ideal brittle parting, with no plasticity, and it matters only as far as the guest gathers there. r²SCAN relaxed 2 of the potential's forms on the faces. The two materials stay joined at the cell's second interface.", "lab_check": "This sort missed its lab check, of the sign of a guest's effect on adhesion. With the guest in the lowest form that counted on either face, r²SCAN (in some cases r²SCAN+rVV10) had the right sign in 12 of 13 cases where it lowers a measured adhesion, and in 6 of 11 where it raises one (3 of 11 before we found values on oxides' faces unsound, and stopped counting them). With the guest kept on the wire's face those were 9 of 13 and 9 of 11. Most of the measurements are loose, and a bare face can be far more reactive than a real one.", "doubts": ["The bare oxygen-rich face is far more reactive than a real one, and the lowest way of pairing its oxygens wasn't searched for.", "Some of these results are doubtful; see the notes after them."], "with_the_guest_on_the_face_of_the_wire": {"form": "in place of Rh, 0.2 Å beyond the outermost plane of the face of Rh, which is only of adatoms", "r²SCAN": {"site_without_the_guest": {"neighbours": "3 Rh at a mean 2.45 Å"}, "guest_to_neighbours_A": {"Rh": [2.62, 2.62, 2.63]}, "largest_move_of_the_host_A": 0.04, "guest_Bader_charge_e": 0.55, "change_in_work_function_eV": 0.25, "segregation_energy_eV": -2.11}, "change_in_work_of_separation_eV_per_guest": {"r²SCAN": -1.19, "PBEsol": -1.48, "RPBE": -1.1}, "at_this_coverage": {"r²SCAN": {"J_m2": -0.23, "percent_of_the_clean_work": -5.9}}, "agreement": "The methods agree on the sign. In r²SCAN, PBEsol and RPBE it lowers the work of this parting, which may not be the easiest. They span 0.38 eV, or 26% of the largest."}, "with_the_guest_on_the_face_of_the_other_material": "No value is given. That parting may be the easier one.", "notes_on_the_results": {"doubts": ["In r²SCAN, on the faces, the cell without the guest is magnetic, which may be an artefact.", "So its faces are metastable, and the value of a guest that disturbs them is unsure by up to about 3.2 eV.", "The clean cell has one extra Rh atom in a pocket of the oxide, which the cut leaves as a loosely bound adatom. "]}}, "structure": {"about": "The lowest form at the interface, relaxed in r²SCAN, in Å, from the guest outwards. The interface is normal to z.", "cell": [[9.406, 2.327, 0.0], [-6.718, 6.982, 0.0], [1.248, 0.172, 25.909]], "atoms": "Sn 0.00 0.00 0.00; O 0.60 -0.19 2.09; Rh 1.37 2.23 -0.49; Rh -1.31 2.29 -0.47; Rh -1.28 -2.33 -0.38; Rh -2.69 -0.05 -0.39; Rh 2.70 -0.14 -0.51; O -2.36 0.09 1.58; Rh 1.40 -2.43 -0.48; Rh -1.33 0.69 -2.59; O 0.38 -2.71 1.28; Rh 1.36 0.68 -2.62; Rh 0.02 -1.63 -2.61; Si 0.73 -1.78 2.53; Rh 2.67 0.12 1.97; O 2.66 1.99 1.33; Rh 0.03 3.01 -2.57; Rh -2.66 -1.64 -2.49; Si -2.93 1.36 2.42; Rh 2.73 -1.67 -2.57; O -1.68 2.22 3.02; O 0.90 2.40 3.26; O 2.35 -1.73 2.95; Si 1.99 3.15 2.34; O -0.07 -2.29 3.81; Si -0.48 2.10 4.07; Rh -4.00 2.26 -0.40; O 1.49 4.27 1.29; Rh 4.07 -2.38 -0.38; O -2.45 -2.88 2.85; O -3.88 2.34 1.56; Rh -2.68 3.01 -2.59; Rh -4.02 0.67 -2.54; Rh 2.72 3.03 -2.64; Rh 4.05 0.69 -2.61; O -0.53 0.66 4.81; Rh -1.34 -3.97 -2.58; Rh 0.01 1.46 -4.77; Rh -1.32 -0.86 -4.75; O 4.70 0.21 1.73; Rh 1.37 -0.87 -4.77; Si -1.60 -2.67 4.21; O -3.74 0.78 3.70; Rh 5.35 0.02 -0.35; Rh -5.40 -0.05 -0.44; Rh -2.67 1.48 -4.78; Rh 2.72 1.47 -4.78; Si 3.27 -1.78 4.34; O -2.12 -1.45 5.13; Rh 0.03 -3.19 -4.80; O 5.41 -2.31 1.37; Si -1.39 -0.21 5.89; Si 5.48 -1.05 2.42; O 2.82 -0.63 5.39; O -0.58 3.20 5.25; Rh 5.43 -1.64 -2.52; Rh 1.36 3.79 -4.76; Rh -1.33 3.81 -4.77; Rh -3.99 -0.86 -4.77; O 4.76 -1.50 3.81; O 3.74 1.68 4.76; Rh -2.66 -3.19 -4.72; Rh 4.07 -0.85 -4.78; Rh 2.72 -3.18 -4.78; Rh -5.36 2.99 -2.58; O 3.08 -3.23 4.96; O -1.65 -4.03 5.06; Si -5.20 0.84 4.35; Si 3.31 0.78 6.04; Rh 0.02 -0.09 -6.96; Rh -6.69 2.27 -0.47; O -0.39 -0.72 7.04; O -2.57 0.62 6.60; Rh 6.74 -2.34 -0.22; O -6.26 1.42 3.28; O 1.05 -2.81 6.57; O 2.10 1.47 6.85; Rh -5.35 1.47 -4.78; Rh 1.37 2.24 -6.96; Rh -1.32 2.24 -6.97; Rh -2.66 -0.09 -6.96; Rh 2.71 -0.10 -6.96; Rh -1.32 -2.42 -6.96; Rh 1.36 -2.42 -6.97; O -5.22 1.77 5.66; Si 0.54 -1.83 7.74; O 1.10 3.86 7.22; Si -4.53 3.13 6.17; Rh -4.00 2.23 -6.96; O 4.57 0.59 7.03; Rh 4.05 -2.41 -6.97; Si -2.76 1.54 7.91; Si 1.90 2.68 7.93; O -3.55 2.87 7.43; O 1.77 -1.11 8.48; O -1.28 1.87 8.46; Rh -5.36 -0.09 -6.96; Rh 5.41 -0.09 -6.96; O 5.67 -1.73 6.73; O -0.25 -2.73 8.80; Rh 1.38 0.68 -9.14; Rh -1.32 0.67 -9.16; Rh 0.02 -1.64 -9.19; O -2.78 -2.43 8.61; Si 5.31 -0.60 7.83; Si 6.84 -2.59 6.06; O 1.11 2.20 9.26; Rh 0.02 3.00 -9.17; Rh -2.67 -1.66 -9.14; Rh 2.70 -1.66 -9.15; O -3.59 0.89 9.13; Rh -6.70 2.24 -6.97; Si -0.38 1.90 9.79; Rh 6.74 -2.42 -6.97; Rh -2.66 3.01 -9.16; O 4.33 -1.21 8.94; Rh -4.01 0.67 -9.18; Rh 4.05 0.67 -9.17; Rh -1.32 -3.98 -9.17; Si 2.89 -1.26 9.64; Si -1.61 -2.90 9.64; O -6.05 0.86 8.39; O -0.26 0.51 10.66; Rh 5.39 -1.64 -9.16; Si -5.11 1.06 9.69; O 2.72 0.02 10.67; Rh -5.35 3.00 -9.16; O -1.54 -1.82 10.89; O 2.84 -2.59 10.52; O -1.10 2.96 10.82; Rh -6.69 0.67 -9.15; Rh -1.31 -0.86 -11.36; Rh 0.05 1.46 -11.38; Rh 1.33 -0.86 -11.37; Rh -2.65 1.45 -11.32; Rh 2.71 1.45 -11.31; O 4.09 2.20 10.79; Rh -0.01 -3.19 -11.38; Rh -1.30 3.80 -11.31; O -5.47 2.42 10.45; Rh -2.67 -3.19 -11.31; Rh 2.69 -3.19 -11.32; Rh 1.36 3.80 -11.39; Rh -4.00 -0.85 -11.37; Rh 4.04 -0.87 -11.39; Rh 1.27 0.05 12.14; Rh -1.43 0.11 12.39; Rh -0.12 -2.28 12.41; Rh -5.35 1.48 -11.38; Rh -0.03 2.46 12.51; Rh 2.66 2.40 12.39; Rh 2.60 -2.33 12.44; Rh -2.72 2.39 12.41; Rh -2.82 -2.26 12.44; O 7.63 -2.02 10.32; Rh 3.93 0.00 12.40; Rh -4.10 0.05 12.41; Rh 5.32 -2.25 12.42; Rh -5.47 2.42 12.40; Rh 7.97 -2.25 12.31"}, "run_times": ["relaxations with the learned potential PET-MAD, which propose the guest's sites, 3 runs (108 to 160 atoms): 141 to 938 s each on 16 vCPUs (AMD EPYC, Intel Xeon).", "r²SCAN relaxation, 4 runs (108 to 109 atoms): 141 to 411 s each on 8 vCPUs (AMD EPYC, Intel Xeon).", "r²SCAN single point, with a search for lower electronic states, in the DFT code, 7 runs (108 to 160 atoms): 40 to 190 s each on one H100.", "r²SCAN single point, with a search for lower electronic states, in the DFT code, 4 runs (108 to 160 atoms): 659 to 1,288 s each on 16 vCPUs (AMD EPYC, Intel Xeon).", "PBEsol stresses of the perfect crystal, for its lattice, in the DFT code (1 atoms): 6 s on 16 vCPUs (AMD EPYC).", "PBEsol single point, with a search for lower electronic states, in the DFT code, 2 runs (108 to 160 atoms): 198 to 444 s each on 16 vCPUs (AMD EPYC).", "PBEsol single point, with a search for lower electronic states, in the DFT code, 3 runs (108 to 160 atoms): 26 to 40 s each on one H200.", "RPBE stresses of the perfect crystal, for its lattice, in the DFT code (1 atoms): 5 s on 16 vCPUs (AMD EPYC).", "RPBE single point, with a search for lower electronic states, in the DFT code, 2 runs (108 to 160 atoms): 251 to 3,339 s each on 16 vCPUs (Intel Xeon).", "RPBE single point, with a search for lower electronic states, in the DFT code, 5 runs (108 to 160 atoms): 22 to 67 s each on one H100.", "r²SCAN relaxation, 5 runs (160 atoms): 19 to 77 s each on one H100.", "r²SCAN relaxation, 10 runs (160 atoms): 226 to 1,722 s each on 16 vCPUs (AMD EPYC, Intel Xeon, Intel Xeon 6975P-C).", "r²SCAN single point, with a search for lower electronic states, in the DFT code (160 atoms): 61 s on one H200.", "r²SCAN relaxation (160 atoms): 48 s on one H200.", "PBEsol single point, with a search for lower electronic states, in the DFT code, 2 runs (160 atoms): 44 to 61 s each on one H100."]}